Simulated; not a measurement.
{"formula": "V4SnC2Se", "space_group": "P-6m2", "property": "magnetic moments under pressure", "method": {"name": "r²SCAN, from cells of slightly less and more volume with the shape and atoms relaxed, at 0 K", "program": "dft", "known_error": "In our tests of r²SCAN on three strongly magnetic metals, the net moment's fall with pressure was within 12% of the measured one in two of them, but three times too small in YFe₂, and in 29 crystals whose d ln m/d ln V was 1 or more, another meta-GGA found no magnetic order in half, and typically differed by a factor of two in the rest."}, "notes": ["The values leave out spin–orbit coupling.", "The remaining notes are on the crystal's structure and ground state.", "r²SCAN can give a metal moments that are too large, or that the real one lacks, and can choose the wrong order."], "values": {"log_moment_slope_with_log_volume": 8.58, "hydrostatic_bulk_modulus_GPa": 151}, "structure": {"cell": {"a": 3.146, "c": 12.036}, "sites": [["V", "2g", 0, 0, 0.3504], ["V", "2h", "1/3", "2/3", 0.1878], ["Sn", "1a", 0, 0, 0], ["C", "2i", "2/3", "1/3", 0.267], ["Se", "1d", "1/3", "2/3", 0.5]], "relaxed_in": "r²SCAN", "starting_structure": "a calculated one from the Open Quantum Materials Database"}, "ground_state": {"method": "r²SCAN", "program": "dft", "energy_above_hull_meV_per_atom": 133, "magnetic_order": "antiferromagnetic"}, "notes_on_the_results": {"notes": ["With 2% less and more volume (steps of 0.02 in ln V), and the shape and atoms relaxed, in the same magnetic order, the pressure changes by +3.21 and −2.85 GPa, which is a bulk modulus of 151 GPa. Each 1% of volume changes a by 0.34% and c by 0.32%.", "The integral of the spin density's size, which is 0.31 μB per atom, changes by −18.57% when squeezed and by +15.75% when stretched, so d ln m/d ln V is 8.58."]}, "run_times": {"this_property": ["r²SCAN relaxation in a fixed cell, 7 runs (16 atoms, 512 k-points, spin-polarised): from 49 s (3 steps) to 75 s (5 steps) on 16 vCPUs (AMD EPYC), summing to 7.7 min."]}}